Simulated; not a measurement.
{"series": "the reactions of one bond (at Zn41–O84, one of the stack's own Zn–O bonds) in a stack of amorphous HfO₂ on amorphous InGaZnO₄, by the reagent", "what_changes": "the reagent", "about": "These values are gathered from the members' own records, and the series may have further members that aren't given here. A pair of members is compared in the methods that have both. The methods disagree on it if two put it in opposite orders, each by more than any stated margin, and it's otherwise too close to tell if one is within that margin. Signs are counted likewise. A percentage is null where the mean size is within the margin. Agreement between methods doesn't show that they're right.", "quantities": [{"quantity": "the barrier from the start, in eV", "methods_and_checks": ["Plane-wave PAW DFT, with waves that fade out about a cutoff of 510 eV and end at 561, the one k-point (¼, ¼, ¼) and 0.01 eV of Gaussian smearing. A learned potential proposed each route, and r²SCAN and HSE06 each relaxed its ends and its elastic band, unless a member's note says otherwise. The other hybrids are single points on HSE06's path, and the other functionals on r²SCAN's. Each member has its own lowest route, so the partner atoms can differ, as well as what the series changes. A route has a start and an end. Each is this route's own local minimum, with the reactants or the products side by side, and their lowest form can lie well under it. Against 10 measured activation energies of H₂'s reaction with dangling bonds and of the H's loss, with zero-point terms, HSE06 was 0.35 eV off on average (16% of their size). That missed our marks, but beat predicting no change between like cases. The others' mean misses were: HISS 0.36 eV (17%), r²SCAN 0.39 eV (18%). At the Si and Ge of a channel, its barriers counted from H₂ in the gas were on average 0.33 eV too low (21%), and its energies to free an H atom 0.48 eV too high (18%). Some of the measured barriers count from H₂ dissolved in the oxide, which could move that first error by 0.1 eV (6%) either way. Those are all in Si, SiGe, SiC or SiO₂, and no other material's, passivant's or step's energy was checked."], "members": [{"member": "H₂", "note": "The step is Zn–O + H₂ → Zn–H + H–O. In r²SCAN another route's start, with the reactants placed otherwise, lies 0.56 eV under this one's, so the barrier from there is that much higher. In r²SCAN another route's end, with the products placed otherwise, lies 0.57 eV under this one's, so the barrier from there is that much higher. The two paths differ in whether Zn57–O257, Zn57–H261 and Ga11–H261 change, so some of the functionals' spread may come from that.", "HSE06": 0.77, "HISS": 0.9, "r²SCAN": 0.77, "r²SCAN+rVV10": 0.76, "RPBE": 0.64}, {"member": "H₂O", "note": "The step is Zn–O + H₂O → Zn–OH + H–O. The two paths differ in whether Zn41–O191 and In33–O261 change, so some of the functionals' spread may come from that.", "HSE06": 1.42, "HISS": 1.56, "r²SCAN": 1.38, "r²SCAN+rVV10": 1.35, "RPBE": 1.15}], "agreement": {"margin": 0.05, "all methods": {"on_each_member's_sign": {"agree": 2, "disagree": 0}, "on_each_pair's_order": {"agree": 1, "disagree": 0}}, "HISS against HSE06": {"on_each_member's_sign": {"agree": 2, "disagree": 0}, "on_each_pair's_order": {"agree": 1, "disagree": 0}, "mean_difference": 0.135, "mean_absolute_difference_as_percent_of_the_mean_size": 12.3, "mean_absolute_difference_in_changes_between_members_as_percent_of_their_mean_size": 1.5}, "r²SCAN against HSE06": {"on_each_member's_sign": {"agree": 2, "disagree": 0}, "on_each_pair's_order": {"agree": 1, "disagree": 0}, "mean_difference": -0.02, "mean_absolute_difference_as_percent_of_the_mean_size": 1.8, "mean_absolute_difference_in_changes_between_members_as_percent_of_their_mean_size": 6.2}, "r²SCAN+rVV10 against HSE06": {"on_each_member's_sign": {"agree": 2, "disagree": 0}, "on_each_pair's_order": {"agree": 1, "disagree": 0}, "mean_difference": -0.04, "mean_absolute_difference_as_percent_of_the_mean_size": 3.7, "mean_absolute_difference_in_changes_between_members_as_percent_of_their_mean_size": 9.2}, "RPBE against HSE06": {"on_each_member's_sign": {"agree": 2, "disagree": 0}, "on_each_pair's_order": {"agree": 1, "disagree": 0}, "mean_difference": -0.2, "mean_absolute_difference_as_percent_of_the_mean_size": 18.3, "mean_absolute_difference_in_changes_between_members_as_percent_of_their_mean_size": 21.5}}}, {"quantity": "the reverse barrier, in eV", "methods_and_checks": ["Plane-wave PAW DFT, with waves that fade out about a cutoff of 510 eV and end at 561, the one k-point (¼, ¼, ¼) and 0.01 eV of Gaussian smearing. A learned potential proposed each route, and r²SCAN and HSE06 each relaxed its ends and its elastic band, unless a member's note says otherwise. The other hybrids are single points on HSE06's path, and the other functionals on r²SCAN's. Each member has its own lowest route, so the partner atoms can differ, as well as what the series changes. A route has a start and an end. Each is this route's own local minimum, with the reactants or the products side by side, and their lowest form can lie well under it. Against 10 measured activation energies of H₂'s reaction with dangling bonds and of the H's loss, with zero-point terms, HSE06 was 0.35 eV off on average (16% of their size). That missed our marks, but beat predicting no change between like cases. The others' mean misses were: HISS 0.36 eV (17%), r²SCAN 0.39 eV (18%). At the Si and Ge of a channel, its barriers counted from H₂ in the gas were on average 0.33 eV too low (21%), and its energies to free an H atom 0.48 eV too high (18%). Some of the measured barriers count from H₂ dissolved in the oxide, which could move that first error by 0.1 eV (6%) either way. Those are all in Si, SiGe, SiC or SiO₂, and no other material's, passivant's or step's energy was checked."], "members": [{"member": "H₂", "note": "The step is Zn–O + H₂ → Zn–H + H–O. In r²SCAN another route's start, with the reactants placed otherwise, lies 0.56 eV under this one's, so the barrier from there is that much higher. In r²SCAN another route's end, with the products placed otherwise, lies 0.57 eV under this one's, so the barrier from there is that much higher. The two paths differ in whether Zn57–O257, Zn57–H261 and Ga11–H261 change, so some of the functionals' spread may come from that.", "HSE06": 0.43, "HISS": 0.48, "r²SCAN": 0.38, "r²SCAN+rVV10": 0.37, "RPBE": 0.34}, {"member": "H₂O", "note": "The step is Zn–O + H₂O → Zn–OH + H–O. The two paths differ in whether Zn41–O191 and In33–O261 change, so some of the functionals' spread may come from that.", "HSE06": 1.65, "HISS": 1.88, "r²SCAN": 1.52, "r²SCAN+rVV10": 1.49, "RPBE": 1.19}], "agreement": {"margin": 0.05, "all methods": {"on_each_member's_sign": {"agree": 2, "disagree": 0}, "on_each_pair's_order": {"agree": 1, "disagree": 0}}, "HISS against HSE06": {"on_each_member's_sign": {"agree": 2, "disagree": 0}, "on_each_pair's_order": {"agree": 1, "disagree": 0}, "mean_difference": 0.14, "mean_absolute_difference_as_percent_of_the_mean_size": 13.5, "mean_absolute_difference_in_changes_between_members_as_percent_of_their_mean_size": 14.8}, "r²SCAN against HSE06": {"on_each_member's_sign": {"agree": 2, "disagree": 0}, "on_each_pair's_order": {"agree": 1, "disagree": 0}, "mean_difference": -0.09, "mean_absolute_difference_as_percent_of_the_mean_size": 8.7, "mean_absolute_difference_in_changes_between_members_as_percent_of_their_mean_size": 6.6}, "r²SCAN+rVV10 against HSE06": {"on_each_member's_sign": {"agree": 2, "disagree": 0}, "on_each_pair's_order": {"agree": 1, "disagree": 0}, "mean_difference": -0.11, "mean_absolute_difference_as_percent_of_the_mean_size": 10.6, "mean_absolute_difference_in_changes_between_members_as_percent_of_their_mean_size": 8.2}, "RPBE against HSE06": {"on_each_member's_sign": {"agree": 2, "disagree": 0}, "on_each_pair's_order": {"agree": 1, "disagree": 0}, "mean_difference": -0.275, "mean_absolute_difference_as_percent_of_the_mean_size": 26.4, "mean_absolute_difference_in_changes_between_members_as_percent_of_their_mean_size": 30.3}}}, {"quantity": "the reaction energy, in eV", "methods_and_checks": ["Plane-wave PAW DFT, with waves that fade out about a cutoff of 510 eV and end at 561, the one k-point (¼, ¼, ¼) and 0.01 eV of Gaussian smearing. A learned potential proposed each route, and r²SCAN and HSE06 each relaxed its ends and its elastic band, unless a member's note says otherwise. The other hybrids are single points on HSE06's path, and the other functionals on r²SCAN's. Each member has its own lowest route, so the partner atoms can differ, as well as what the series changes. A route has a start and an end. Each is this route's own local minimum, with the reactants or the products side by side, and their lowest form can lie well under it. Against 10 measured activation energies of H₂'s reaction with dangling bonds and of the H's loss, with zero-point terms, HSE06 was 0.35 eV off on average (16% of their size). That missed our marks, but beat predicting no change between like cases. The others' mean misses were: HISS 0.36 eV (17%), r²SCAN 0.39 eV (18%). At the Si and Ge of a channel, its barriers counted from H₂ in the gas were on average 0.33 eV too low (21%), and its energies to free an H atom 0.48 eV too high (18%). Some of the measured barriers count from H₂ dissolved in the oxide, which could move that first error by 0.1 eV (6%) either way. Those are all in Si, SiGe, SiC or SiO₂, and no other material's, passivant's or step's energy was checked."], "members": [{"member": "H₂", "note": "The step is Zn–O + H₂ → Zn–H + H–O. In r²SCAN another route's start, with the reactants placed otherwise, lies 0.56 eV under this one's, so the barrier from there is that much higher. In r²SCAN another route's end, with the products placed otherwise, lies 0.57 eV under this one's, so the barrier from there is that much higher. The two paths differ in whether Zn57–O257, Zn57–H261 and Ga11–H261 change, so some of the functionals' spread may come from that.", "HSE06": 0.33, "HISS": 0.42, "r²SCAN": 0.39, "r²SCAN+rVV10": 0.39, "RPBE": 0.29}, {"member": "H₂O", "note": "The step is Zn–O + H₂O → Zn–OH + H–O. The two paths differ in whether Zn41–O191 and In33–O261 change, so some of the functionals' spread may come from that.", "HSE06": -0.23, "HISS": -0.32, "r²SCAN": -0.15, "r²SCAN+rVV10": -0.14, "RPBE": -0.03}], "agreement": {"margin": 0.05, "all methods": {"on_each_member's_sign": {"agree": 1, "disagree": 0, "too_close_to_tell": 1}, "on_each_pair's_order": {"agree": 1, "disagree": 0}}, "HISS against HSE06": {"on_each_member's_sign": {"agree": 2, "disagree": 0}, "on_each_pair's_order": {"agree": 1, "disagree": 0}, "mean_difference": 0.0, "mean_absolute_difference_as_percent_of_the_mean_size": 32.1, "mean_absolute_difference_in_changes_between_members_as_percent_of_their_mean_size": 32.1}, "r²SCAN against HSE06": {"on_each_member's_sign": {"agree": 2, "disagree": 0}, "on_each_pair's_order": {"agree": 1, "disagree": 0}, "mean_difference": 0.07, "mean_absolute_difference_as_percent_of_the_mean_size": 25.0, "mean_absolute_difference_in_changes_between_members_as_percent_of_their_mean_size": 3.6}, "r²SCAN+rVV10 against HSE06": {"on_each_member's_sign": {"agree": 2, "disagree": 0}, "on_each_pair's_order": {"agree": 1, "disagree": 0}, "mean_difference": 0.075, "mean_absolute_difference_as_percent_of_the_mean_size": 26.8, "mean_absolute_difference_in_changes_between_members_as_percent_of_their_mean_size": 5.4}, "RPBE against HSE06": {"on_each_member's_sign": {"agree": 1, "disagree": 0, "too_close_to_tell": 1}, "on_each_pair's_order": {"agree": 1, "disagree": 0}, "mean_difference": 0.08, "mean_absolute_difference_as_percent_of_the_mean_size": 42.9, "mean_absolute_difference_in_changes_between_members_as_percent_of_their_mean_size": 42.9}}}, {"quantity": "the top's height over the separated reactants, with the site neutral, any molecule in the gas and any carrier at the band edge of amorphous InGaZnO₄, in eV", "methods_and_checks": ["Plane-wave PAW DFT, with waves that fade out about a cutoff of 510 eV and end at 561, the one k-point (¼, ¼, ¼) and 0.01 eV of Gaussian smearing. A learned potential proposed each route, and r²SCAN and HSE06 each relaxed its ends and its elastic band, unless a member's note says otherwise. The other hybrids are single points on HSE06's path, and the other functionals on r²SCAN's. Each member has its own lowest route, so the partner atoms can differ, as well as what the series changes. A route has a start and an end. Each is this route's own local minimum, with the reactants or the products side by side, and their lowest form can lie well under it. Against 10 measured activation energies of H₂'s reaction with dangling bonds and of the H's loss, with zero-point terms, HSE06 was 0.35 eV off on average (16% of their size). That missed our marks, but beat predicting no change between like cases. The others' mean misses were: HISS 0.36 eV (17%), r²SCAN 0.39 eV (18%). At the Si and Ge of a channel, its barriers counted from H₂ in the gas were on average 0.33 eV too low (21%), and its energies to free an H atom 0.48 eV too high (18%). Some of the measured barriers count from H₂ dissolved in the oxide, which could move that first error by 0.1 eV (6%) either way. Those are all in Si, SiGe, SiC or SiO₂, and no other material's, passivant's or step's energy was checked."], "members": [{"member": "H₂", "note": "The step is Zn–O + H₂ → Zn–H + H–O. In r²SCAN another route's start, with the reactants placed otherwise, lies 0.56 eV under this one's, so the barrier from there is that much higher. In r²SCAN another route's end, with the products placed otherwise, lies 0.57 eV under this one's, so the barrier from there is that much higher. The two paths differ in whether Zn57–O257, Zn57–H261 and Ga11–H261 change, so some of the functionals' spread may come from that.", "HSE06": 2.27, "HISS": 2.35, "r²SCAN": 2.22, "r²SCAN+rVV10": 2.09, "RPBE": 2.56}, {"member": "H₂O", "note": "The step is Zn–O + H₂O → Zn–OH + H–O. The two paths differ in whether Zn41–O191 and In33–O261 change, so some of the functionals' spread may come from that.", "HSE06": 1.03, "HISS": 0.93, "r²SCAN": 0.77, "r²SCAN+rVV10": 0.48, "RPBE": 1.84}], "agreement": {"margin": 0.05, "all methods": {"on_each_member's_sign": {"agree": 2, "disagree": 0}, "on_each_pair's_order": {"agree": 1, "disagree": 0}}, "HISS against HSE06": {"on_each_member's_sign": {"agree": 2, "disagree": 0}, "on_each_pair's_order": {"agree": 1, "disagree": 0}, "mean_difference": -0.01, "mean_absolute_difference_as_percent_of_the_mean_size": 5.5, "mean_absolute_difference_in_changes_between_members_as_percent_of_their_mean_size": 14.5}, "r²SCAN against HSE06": {"on_each_member's_sign": {"agree": 2, "disagree": 0}, "on_each_pair's_order": {"agree": 1, "disagree": 0}, "mean_difference": -0.155, "mean_absolute_difference_as_percent_of_the_mean_size": 9.4, "mean_absolute_difference_in_changes_between_members_as_percent_of_their_mean_size": 16.9}, "r²SCAN+rVV10 against HSE06": {"on_each_member's_sign": {"agree": 2, "disagree": 0}, "on_each_pair's_order": {"agree": 1, "disagree": 0}, "mean_difference": -0.365, "mean_absolute_difference_as_percent_of_the_mean_size": 22.1, "mean_absolute_difference_in_changes_between_members_as_percent_of_their_mean_size": 29.8}, "RPBE against HSE06": {"on_each_member's_sign": {"agree": 2, "disagree": 0}, "on_each_pair's_order": {"agree": 1, "disagree": 0}, "mean_difference": 0.55, "mean_absolute_difference_as_percent_of_the_mean_size": 33.3, "mean_absolute_difference_in_changes_between_members_as_percent_of_their_mean_size": 41.9}}}]}